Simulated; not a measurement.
{"material": "amorphous SiO₂/largely crystalline HfO₂ with an oxide layer of 50% Nd and 50% Sc, at 3.6×10¹⁴ cations/cm²", "family": "thinner and thicker dipole layers between amorphous silica and largely crystalline hafnia", "design": {"dopant": "Sc", "codopant": "Nd", "share": 50, "cations": 4}, "added_cations_1e14_per_cm2": {"Nd": 1.81, "Sc": 1.81}, "method": "Learned potentials made this structure. NEP89 quenched the two films, and PET-MAD relaxed them, and then, with every mass set to 25 u, melted the middle of the stack at 5000 K, held it at 3200 K for 4.5 ps, cooled it to 1400 K in 9 ps and then to 100 K, and relaxed it. r²SCAN in our DFT code at 500 eV (PAW, Γ point, dipole correction) then relaxed it for up to 12 steps, towards 0.12 eV/Å. Atoms tagged 0 stayed where the potentials put them, and those tagged 2 moved as one body. The undoped stacks' and crystalline oxides' values were calculated beforehand in our DFT code, with the same PAW files. A threshold shift is the vacuum step of a blank, which is the same stack with a layer of HfO₂, less this stack's. The learned potential is poor for open 4f shells, so it melted La in place of Nd, and only the DFT relaxation tells the two apart. There Nd is trivalent, with its 4f electrons held in the core, so their levels are left out of the gap. The blank's layer has as many cations as this one. What HSE06 adds to the blank is taken from a blank with eight. No cell was tested for whether bonds still join the silica to the hafnia.", "check_against_measurements": "At this dose the method failed its check. With La, Al and Y, mean shifts from the blank were 0.165 V off, where predicting no shift gives 0.166, though the three came out in the measured order. From the stack with no layer, which wasn't the check's zero, they were 0.05 V off. The measured values were interpolated or scaled from other doses, and the other elements and quantities are unchecked at this one. No measured shift was compared for Nd. Measured with Sc alone, in other stacks: −0.05 V for a whole film of its oxide, with fixed charge taken out (Adachi et al., ECS Transactions 11(4), 157, 2007).", "limits": "There is no silicon channel, gate metal or fixed charge, and the layer was put at the interface by hand. The potentials have no explicit long-range electrostatics. PET-MAD's energies favour large dipoles more than r²SCAN's do, so it probably exaggerates differences between layers. The slab's free faces can set its gap. The melt's height is fixed by an assumed volume for each oxide, which the added thickness mostly repeats.", "note": "This is one small glass. Its step scatters from glass to glass by 0.6 to 1.2 V, depending on the layer, so only the mean of many is a prediction. A state's shares are as our DFT code divides it among the atoms, and another division would give other shares.", "caution": "Some of these results are doubtful; see the notes after them.", "zero_of_the_shifts": "The blank only adds HfO₂ to HfO₂, which should shift nothing, yet its vacuum step lies 0.21 ± 0.05 V from that of the stack with no layer, for an unknown cause. So the zero of these shifts is unsure by about that much, and those from the blank were mostly more negative than the measured ones.", "threshold_shift_of_all_cells_V": {"mean": -0.239, "standard_error": 0.07, "cells": 127, "mean_from_the_stack_with_no_layer": -0.028}, "r2SCAN": {"vacuum_step_hafnia_less_silica_eV": 0.107, "slab_gap_eV": 4.358, "highest_filled_state_shares": {"Si": 0.0, "O": 0.95, "Hf": 0.04, "Nd": 0.0, "Sc": 0.0}, "lowest_empty_state_shares": {"Si": 0.0, "O": 0.27, "Hf": 0.24, "Nd": 0.0, "Sc": 0.48}, "threshold_shift_V": -0.606, "largest_force_left_eV_per_angstrom": 0.088, "dopants": {"Nd": {"effective_coordination_number": 6.15, "oxygen_bond_angstrom": 2.418, "share_of_its_oxygens_on_Si": 0.6, "share_of_its_oxygens_on_Hf": 0.67}, "Sc": {"effective_coordination_number": 4.71, "oxygen_bond_angstrom": 2.115, "share_of_its_oxygens_on_Si": 0.11, "share_of_its_oxygens_on_Hf": 0.89}}, "Si_O_Si_bridges": 41, "oxygens_on_one_Si": 14, "O_O_bonds": 0}, "structure_from_the_learned_potentials": {"cell_angstrom": [10.5, 10.5, 29.0], "elements": "Si O O Si Si Si Si O O Si Si O Si O O O O O O Si O O Si O O O O Si O Si O Si O O O O O O Si O O O Si O Si O Si Si O Si O Si Si O O Si O O O O O O O Si O Si O O O O O O O O O O Hf O O O O O O Hf Hf O Hf Hf Hf Hf O Hf O O Hf Hf Hf O O O O O O Hf Hf O O O O O O O Hf O O Hf O O O O O Hf O Hf O O O O O O O Hf O Hf O Hf Hf O O O Hf O Hf Hf O Nd Nd O O O Sc Sc O O", "tags": "1110011111001010100011011001101010001010101110000111001010011011011101011112112112111111121112112111212211211121221112212111221212211211211122111111111111", "positions_angstrom": [[9.814, 2.819, 14.908], [4.051, 3.865, 11.1], [2.088, 10.182, 11.268], [3.596, 3.694, 6.772], [5.059, 10.08, 8.592], [9.408, 3.314, 11.788], [2.316, 6.729, 12.291], [7.998, 3.466, 10.963], [1.582, 5.661, 16.392], [1.282, 9.575, 12.514], [6.963, 6.134, 8.359], [6.933, 4.547, 8.65], [9.482, 0.394, 11.264], [4.485, 0.013, 5.382], [8.261, 5.726, 12.175], [4.47, 0.942, 7.896], [4.215, 0.997, 12.097], [0.477, 1.61, 8.039], [4.698, 9.013, 7.444], [1.615, 8.083, 7.231], [6.072, 6.799, 12.581], [10.335, 5.9, 9.471], [4.222, 6.594, 6.725], [1.174, 7.924, 12.448], [0.09, 4.357, 11.533], [10.227, 4.294, 7.381], [6.672, 10.283, 8.758], [5.003, 7.988, 13.03], [5.997, 2.415, 13.991], [5.058, 1.201, 6.379], [9.2, 3.303, 13.429], [3.952, 9.093, 5.98], [9.874, 10.367, 9.81], [4.401, 7.62, 5.444], [2.312, 8.982, 6.022], [0.42, 6.954, 7.158], [3.685, 7.567, 12.185], [8.428, 6.353, 7.657], [4.186, 3.006, 9.735], [5.656, 6.439, 7.467], [10.234, 10.014, 12.393], [4.059, 3.789, 8.32], [3.453, 0.437, 10.826], [3.159, 1.734, 9.883], [7.179, 3.223, 9.556], [4.502, 2.638, 5.928], [7.608, 0.792, 7.86], [0.862, 3.185, 7.856], [8.03, 2.126, 8.731], [7.341, 9.569, 12.497], [9.847, 1.232, 15.078], [0.889, 4.972, 10.288], [9.959, 5.845, 7.898], [2.048, 3.235, 6.756], [7.902, 0.362, 11.682], [10.395, 0.1, 8.293], [6.945, 6.784, 9.891], [1.39, 3.783, 9.283], [3.802, 5.15, 6.124], [4.307, 9.835, 9.976], [1.77, 9.944, 14.001], [8.996, 0.065, 7.43], [4.563, 4.578, 13.929], [7.375, 6.858, 11.486], [0.916, 9.347, 8.032], [5.716, 5.387, 16.622], [5.758, 2.523, 9.865], [5.742, 9.327, 12.464], [6.688, 1.162, 6.544], [2.045, 5.898, 10.937], [2.917, 7.122, 7.64], [8.036, 8.316, 11.73], [3.562, 5.689, 18.948], [1.416, 0.795, 19.305], [8.487, 4.935, 18.174], [6.71, 0.28, 23.618], [7.828, 3.036, 17.716], [3.96, 0.606, 19.593], [8.64, 6.056, 21.978], [1.732, 3.303, 18.804], [4.072, 0.564, 14.874], [9.904, 4.016, 21.237], [6.849, 6.115, 15.698], [4.35, 2.847, 12.788], [8.094, 7.003, 17.685], [7.778, 9.62, 14.062], [3.014, 1.793, 18.218], [5.028, 7.186, 19.277], [0.208, 2.363, 20.167], [5.238, 5.856, 22.488], [8.967, 7.378, 19.632], [5.521, 2.253, 20.628], [6.119, 6.19, 20.723], [3.551, 9.447, 22.446], [0.732, 9.814, 17.773], [10.31, 5.961, 20.651], [7.577, 7.634, 21.272], [6.789, 1.906, 18.95], [9.754, 2.747, 18.352], [9.583, 10.105, 18.849], [6.622, 4.857, 23.462], [2.095, 5.916, 13.688], [0.342, 7.557, 21.742], [5.47, 9.898, 22.428], [2.265, 6.88, 17.949], [8.822, 3.657, 15.898], [7.384, 2.722, 21.528], [7.546, 8.959, 17.122], [5.043, 0.21, 17.167], [4.161, 5.567, 16.31], [1.962, 2.519, 21.363], [10.106, 9.288, 16.17], [2.714, 0.591, 21.191], [6.036, 7.927, 22.598], [6.537, 8.508, 19.596], [8.427, 10.259, 15.765], [3.522, 7.987, 20.207], [6.356, 0.312, 20.811], [4.596, 4.143, 21.465], [0.572, 5.763, 18.726], [3.484, 6.588, 22.99], [2.974, 4.223, 20.279], [2.234, 0.392, 16.806], [3.836, 9.319, 16.067], [8.519, 9.313, 21.889], [9.863, 0.848, 21.333], [7.357, 1.343, 16.46], [8.875, 2.443, 23.568], [10.03, 1.896, 11.376], [1.811, 5.682, 20.956], [4.431, 1.334, 22.014], [10.408, 4.624, 17.239], [6.218, 6.107, 18.005], [8.152, 0.972, 22.449], [4.329, 3.053, 19.153], [10.16, 9.341, 20.651], [8.277, 4.099, 22.663], [1.141, 8.318, 18.96], [2.011, 8.32, 16.418], [3.501, 2.718, 16.307], [2.434, 7.715, 21.746], [1.429, 9.646, 21.494], [5.366, 1.828, 15.807], [2.895, 4.529, 15.075], [4.171, 8.075, 17.642], [7.038, 4.748, 13.887], [0.481, 7.483, 14.917], [2.613, 2.846, 13.731], [4.615, 8.21, 14.584], [6.104, 3.763, 16.647], [2.184, 1.27, 14.914], [6.492, 10.333, 18.634], [0.757, 3.402, 15.463], [9.561, 6.439, 16.443]]}, "structure_after_r2SCAN": {"cell_angstrom": [10.5, 10.5, 29.0], "elements": "Si O O Si Si Si Si O O Si Si O Si O O O O O O Si O O Si O O O O Si O Si O Si O O O O O O Si O O O Si O Si O Si Si O Si O Si Si O O Si O O O O O O O Si O Si O O O O O O O O O O Hf O O O O O O Hf Hf O Hf Hf Hf Hf O Hf O O Hf Hf Hf O O O O O O Hf Hf O O O O O O O Hf O O Hf O O O O O Hf O Hf O O O O O O O Hf O Hf O Hf Hf O O O Hf O Hf Hf O Nd Nd O O O Sc Sc O O", "tags": "1110011111001010100011011001101010001010101110000111001010011011011101011112112112111111121112112111212211211121221112212111221212211211211122111111111111", "positions_angstrom": [[9.666, 3.028, 14.857], [4.03, 3.836, 11.09], [2.003, 10.22, 11.21], [3.596, 3.694, 6.772], [5.059, 10.08, 8.592], [9.322, 3.404, 11.751], [2.198, 6.844, 12.231], [7.925, 3.514, 10.929], [1.431, 5.939, 16.336], [1.194, 9.652, 12.472], [6.963, 6.134, 8.359], [6.933, 4.547, 8.65], [9.432, 0.482, 11.22], [4.485, 0.013, 5.382], [8.116, 5.739, 12.168], [4.47, 0.942, 7.896], [4.115, 1.027, 12.053], [0.477, 1.61, 8.039], [4.698, 9.013, 7.444], [1.615, 8.083, 7.231], [5.943, 6.878, 12.549], [10.32, 5.905, 9.464], [4.222, 6.594, 6.725], [1.026, 8.012, 12.386], [0.037, 4.419, 11.528], [10.227, 4.294, 7.381], [6.672, 10.283, 8.758], [4.891, 8.108, 12.94], [5.91, 2.532, 13.947], [5.058, 1.201, 6.379], [9.05, 3.401, 13.369], [3.952, 9.093, 5.98], [9.894, 10.389, 9.813], [4.401, 7.62, 5.444], [2.312, 8.982, 6.022], [0.42, 6.954, 7.158], [3.557, 7.694, 12.115], [8.428, 6.353, 7.657], [4.171, 2.987, 9.723], [5.656, 6.439, 7.467], [10.162, 10.155, 12.406], [4.059, 3.789, 8.32], [3.386, 0.449, 10.776], [3.112, 1.738, 9.82], [7.143, 3.215, 9.532], [4.502, 2.638, 5.928], [7.608, 0.792, 7.86], [0.862, 3.185, 7.856], [8.03, 2.126, 8.731], [7.241, 9.654, 12.365], [9.807, 1.442, 15.066], [0.871, 4.98, 10.279], [9.959, 5.845, 7.898], [2.048, 3.235, 6.756], [7.834, 0.41, 11.52], [10.395, 0.1, 8.293], [6.896, 6.81, 9.873], [1.39, 3.783, 9.283], [3.802, 5.15, 6.124], [4.254, 9.842, 9.947], [1.719, 10.004, 13.961], [8.996, 0.065, 7.43], [4.425, 4.618, 13.89], [7.273, 6.898, 11.48], [0.916, 9.347, 8.032], [5.527, 5.637, 16.472], [5.735, 2.492, 9.818], [5.651, 9.392, 12.289], [6.688, 1.162, 6.544], [2.007, 5.942, 10.911], [2.917, 7.122, 7.64], [7.962, 8.348, 11.722], [3.324, 5.952, 18.76], [1.052, 1.129, 19.126], [8.293, 5.203, 18.037], [6.398, 0.6, 23.429], [7.623, 3.297, 17.588], [3.592, 0.916, 19.396], [8.328, 6.376, 21.788], [1.386, 3.692, 18.601], [3.852, 0.909, 14.742], [9.592, 4.336, 21.047], [6.7, 6.319, 15.561], [4.173, 2.853, 12.818], [7.894, 7.193, 17.424], [7.614, 9.838, 13.926], [2.651, 2.135, 18.065], [4.773, 7.488, 19.064], [-0.108, 2.688, 20.051], [4.926, 6.176, 22.298], [8.647, 7.682, 19.443], [5.211, 2.561, 20.435], [5.809, 6.511, 20.543], [3.239, 9.768, 22.256], [0.422, 10.144, 17.589], [9.98, 6.291, 20.484], [7.265, 7.954, 21.082], [6.47, 2.219, 18.757], [9.51, 3.0, 18.21], [9.194, 10.449, 18.603], [6.31, 5.178, 23.272], [1.962, 6.08, 13.641], [0.03, 7.877, 21.552], [5.158, 10.219, 22.238], [1.98, 7.246, 17.962], [8.614, 3.87, 15.765], [7.072, 3.043, 21.339], [7.343, 9.159, 16.933], [4.933, 0.371, 16.966], [3.997, 5.819, 16.126], [1.65, 2.84, 21.173], [9.898, 9.459, 15.985], [2.402, 0.911, 21.001], [5.724, 8.247, 22.408], [6.214, 8.852, 19.447], [8.237, 10.449, 15.633], [3.098, 8.177, 19.9], [6.044, 0.632, 20.621], [4.284, 4.463, 21.275], [0.273, 6.158, 18.568], [3.172, 6.908, 22.8], [2.677, 4.559, 20.106], [2.002, 0.662, 16.674], [3.622, 9.581, 15.897], [8.207, 9.634, 21.7], [9.551, 1.168, 21.144], [7.225, 1.55, 16.386], [8.563, 2.764, 23.378], [9.962, 1.99, 11.33], [1.499, 6.002, 20.766], [4.119, 1.654, 21.825], [10.252, 4.871, 17.153], [5.995, 6.366, 17.86], [7.84, 1.292, 22.259], [3.995, 3.344, 18.988], [9.855, 9.664, 20.441], [7.964, 4.419, 22.473], [0.75, 8.717, 18.859], [1.783, 8.616, 16.404], [3.289, 2.972, 16.224], [2.122, 8.035, 21.556], [1.117, 9.966, 21.304], [5.186, 2.052, 15.765], [2.728, 4.712, 15.023], [3.985, 8.343, 17.43], [6.874, 4.796, 13.855], [0.434, 7.637, 14.875], [2.361, 3.005, 13.621], [4.47, 8.447, 14.464], [5.916, 4.011, 16.494], [1.89, 1.468, 14.781], [6.435, 10.609, 18.43], [0.578, 3.677, 15.4], [9.381, 6.633, 16.216]]}, "notes_on_the_results": {"known_limit": "Where our DFT code holds a lanthanide's 4f shell in the core, it uses pslibrary's PAW files with an added f projector. That projector was set by agreement with VASP, so a repeat in VASP isn't wholly independent. "}, "run_times": ["melt and quench of 2 cells with the learned potential PET-MAD, 64 runs (154 atoms): 2,997 to 4,966 s each on 4 vCPUs (AMD EPYC, Intel Xeon).", "r²SCAN relaxation in our DFT code, 128 runs (154 atoms): 98 to 805 s each on 16 vCPUs (AMD EPYC, Intel Xeon).", "HSE06 single point in our DFT code, 4 runs (154 atoms): 372 to 585 s each on 16 vCPUs (AMD EPYC)."]}